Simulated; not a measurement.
{"formula": "Sr2PtAuGa4", "space_group": "Amm2", "property": "plasma frequency and Fermi velocity", "method": {"name": "r²SCAN", "program": "The DFT code and BoltzTraP2 26.3.1", "known_error": "In our tests on 28 metals, its plasma frequencies missed the measured ones by 13% in the median and were mostly too high, most of all in the magnets Fe and FeSn, at 1.7 and 2.6 times the measured."}, "notes": ["BoltzTraP2 interpolated the bands from 505 irreducible k-points. The sums over the Fermi surface are at 300 K, without spin–orbit coupling. The plasma frequency is Drude's, unscreened. All electrons are taken to have one mean free path λ, which isn't calculated. Correlations that make electrons heavier are left out."], "structure": {"cell": {"a": 7.247, "b": 4.263, "c": 11.407}, "sites": [["Sr", "2a", 0, 0, 0], ["Sr", "2b", 0.5, 0, 0.1163], ["Pt", "2a", 0, 0, 0.2753], ["Au", "2b", 0.5, 0, 0.838], ["Ga", "4c", 0.1856, 0, 0.7192], ["Ga", "4c", 0.3021, 0, 0.3961]], "relaxed_in": "r²SCAN", "starting_structure": "a calculated one from the Open Quantum Materials Database"}, "values": {"plasma_frequency_eV": 4.41, "rms_fermi_velocity_1e5_m_per_s": 6.42, "resistivity_times_mean_free_path_1e-16_ohm_m2": 17.1, "lowest_plasma_frequency_eV": 3.64, "highest_plasma_frequency_eV": 5.25, "resistivity_times_mean_free_path_along_best_axis_1e-16_ohm_m2": 12.9, "resistivity_times_mean_free_path_along_worst_axis_1e-16_ohm_m2": 21.8}, "ground_state": {"method": "r²SCAN", "program": "dft", "energy_above_hull_meV_per_atom": 57, "magnetic_order": "none"}, "notes_on_the_results": {"notes": ["The plasma frequency is 5.25 eV along b, 4.20 along a and 3.64 along c, with a root mean square of 4.41. On their own k-mesh, these sums have 0.40 states per eV and atom at the Fermi level.", "The resistivity times λ is 12.9 × 10⁻¹⁶ Ω m² along b, 19.2 along a and 21.8 along c, with a harmonic mean of 17.1."]}, "run_times": {"this_property": ["r²SCAN single point with band energies (8 atoms, 240 k-points, bands at 99 k-points): 32 s on 4 vCPUs (AMD EPYC).", "r²SCAN single point with band energies, 4 runs (8 atoms, 240 k-points): from 13 s (bands at 505 k-points) to 27 s (bands at 320 k-points) on 16 vCPUs, summing to 85 s.", "BoltzTraP2, band interpolation and Boltzmann transport, 3 runs (8 atoms, 6 bands): from 7 s (99 irreducible k-points) to 10 s (505 irreducible k-points) on 4 vCPUs (Intel Xeon), summing to 25 s.", "Together these used 26 vCPU-minutes."]}}